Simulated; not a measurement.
{"formula": "BiAsO4", "space_group": "I4_1/a", "property": "electric field gradients and quadrupole couplings", "method": {"name": "r²SCAN", "program": "dft", "known_error": "In our tests on 74 crystals, 83 quadrupole couplings of various elements lay typically 10% from the measured ones, and within 25% four times in five, though small ones can be far off."}, "notes": ["The gradients are for atoms at rest. Vzz is the tensor's principal value of largest size. A coupling is the size of eQVzz/h, for the isotope's tabulated quadrupole moment Q (Stone, IAEA, INDC(NDS)-0833, 2021, and for Bi arXiv:2503.19488). The gradients are calculated with harder PAW data than usual, which can change the gradients at elements other than Bi by about a tenth.", "Spin–orbit coupling is left out, which can move the gradients at and beside Bi. In our tests it moved some heavy elements' by next to nothing, and Bi's in Bi₂Se₃ by over half.", "The remaining notes are on the crystal's structure and ground state.", "With spin–orbit coupling a gap in r²SCAN is usually too narrow, so it needn't be nearer the real one than the gap without."], "values": {"sites": {"Bi": {"Vzz_1e21_V_per_m2": 7.26, "asymmetry": 0.0, "Vzz_axis": "along c", "isotope": "209Bi", "quadrupole_coupling_size_MHz": 74.1, "highest_NQR_line_MHz": 12.3}, "As": {"Vzz_1e21_V_per_m2": 3.85, "asymmetry": 0.0, "isotope": "75As", "quadrupole_coupling_size_MHz": 29.0, "highest_NQR_line_MHz": 14.5}, "O": {"Vzz_1e21_V_per_m2": 13.5, "asymmetry": 0.48, "isotope": "17O", "quadrupole_coupling_size_MHz": 8.36, "highest_NQR_line_MHz": 2.41}}}, "structure": {"origin_choice": 2, "cell": {"a": 5.096, "c": 11.702}, "sites": [["Bi", "4a", 0, 0.25, 0.125], ["As", "4b", 0, 0.25, 0.625], ["O", "16f", 0.14, 0.0044, 0.7023]], "relaxed_in": "r²SCAN", "starting_structure": "a calculated one from the Materials Project"}, "ground_state": {"method": "r²SCAN", "program": "dft", "energy_above_hull_meV_per_atom": 0, "magnetic_order": "none"}, "notes_on_the_results": {"notes": ["By Löwdin's projections, Bi's p orbital along the axis of Vzz holds 0.47 electrons, and the two across it 0.48 each on average. These counts move charge from anions to cations, so they compare only between sites with like neighbours, and to about 0.03 electron. In our tests an imbalance of under 0.2 electron followed the gradient poorly.", "The remaining notes are on the crystal's structure and ground state.", "Without spin–orbit coupling, a wide gap in r²SCAN of an oxide of Bi is typically within about 10% of the measured edge of absorption."]}, "run_times": {"this_property": ["r²SCAN single point with electric field gradients (12 atoms, 256 k-points, 800 eV cutoff): 15 s on 4 vCPUs (AMD EPYC).", "r²SCAN single point (12 atoms, 256 k-points): 12 s on 4 vCPUs (AMD EPYC).", "Together these used 1.8 vCPU-minutes."]}}